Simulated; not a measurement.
{"formula": "LiAgV2O4F4", "space_group": "P2/c", "property": "refractive index and optical absorption", "method": {"name": "r²SCAN by independent particles, moved to HSE06's gap, without excitons, local fields, phonons or spin–orbit coupling", "program": "dft", "known_error": "In our tests on 54 crystals with direct gaps over 1.2 eV, it missed the refractive index measured below the gap by 3% on average, while Abbe numbers were about a quarter too high, and absorption near the edge was often only half the measured."}, "notes": ["The onsets share the error of HSE06's gap. In our tests on 25 oxides of early transition metals to which it gave 2 to 4 eV, HSE06 missed the measured gap, mostly an edge of absorption, by 0.4 eV on average, and was usually too wide.", "Coordinates of k are in the reciprocal axes of the conventional cell.", "The remaining notes are on the crystal's structure and ground state.", "r²SCAN puts Cu's and Ag's filled d levels too high, so such a compound's gap is typically 0.8 to 1.5 eV too narrow, and can close."], "structure": {"cell": {"a": 9.859, "b": 5.718, "c": 4.856, "beta": 91.04}, "sites": [["Li", "2e", 0, 0.162, 0.25], ["Ag", "2f", 0.5, 0.1863, 0.25], ["V", "4g", 0.2477, 0.3312, 0.7483], ["O", "4g", 0.3255, 0.4057, 0.4394], ["O", "4g", 0.3514, 0.1404, 0.8755], ["F", "4g", 0.1147, 0.1408, 0.5987], ["F", "4g", 0.1237, 0.3753, 0.0502]], "relaxed_in": "r²SCAN", "starting_structure": "a measured one from the Crystallography Open Database"}, "values": {"refractive_index_at_long_wavelengths": 2.16, "electronic_permittivity": 4.66, "refractive_index_at_589_nm": 2.3, "refractive_index_at_589_nm_by_polarisation": {"at 37° from a": 2.2, "along b": 2.27, "at 38° from c": 2.42}, "birefringence_at_long_wavelengths": 0.165, "birefringence_at_589_nm": 0.226, "abbe_number": 9.0, "onset_of_direct_absorption_at_1_per_μm_eV": 3.18, "onset_above_band_gap_eV": 0.01, "onset_of_direct_absorption_at_10_per_μm_eV": 3.22, "direct_absorption_at_589_nm_per_μm": 0, "efficiency_of_an_ideal_solar_cell_0.5_μm_thick_by_direct_absorption_percent": 2.9}, "ground_state": {"method": "r²SCAN", "program": "dft", "energy_above_hull_meV_per_atom": 0, "magnetic_order": "none"}, "notes_on_the_results": {"notes": ["Every transition is moved up by 1.18 eV, which makes the least direct gap 3.18 eV, as in HSE06. That is also its band gap, to within 0.02 eV.", "The transition across r²SCAN's least direct gap, at a point near k = (0.39, 0.37, −0.14), is forbidden or nearly so: its Kane energy 2|p|²/m is under 0.01 eV. No transition at that point up to 3.0 eV higher has a mean Kane energy of 1 eV. But absorption is strong just above that gap, so the transition across the least direct gap doesn't describe the edge.", "The polarisations' onsets lie close together: their spread, from where one reaches 1 per μm to where all do, is 0.02 eV.", "Up to 10 eV, the mean ε₂, smoothed, has 6 peaks, of which the lowest in energy and the most prominent are 4.8 at 3.5 eV, 4.9 at 4.1 eV, 4.5 at 5.2 eV and 4.4 at 6.6 eV.", "Sunlight (AM1.5G) offers 1.1 mA/cm² above the band gap of 3.17 eV, of which a film 500 nm thick on a mirror, with no reflection at its front, absorbs 1.1. With only the radiative loss of a perfect absorber with that gap, a film's efficiency would be 2.9%."]}, "run_times": {"this_property": ["HSE06 single point with band energies (24 atoms, 36 k-points, bands at 8 k-points): 60 s on 16 vCPUs (AMD EPYC).", "r²SCAN single point with independent-particle optics, 2 runs (24 atoms, 72 k-points): 34 s (1 k-point for the optics, 53 empty bands) and 9.3 min (84 empty bands) on 4 vCPUs (AMD EPYC).", "Together these used 55 vCPU-minutes."]}}